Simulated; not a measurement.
{"formula": "MnCrF5", "space_group": "C2/c", "property": "magnetocrystalline anisotropy and orbital moments", "method": {"name": "r²SCAN with spin–orbit coupling, in the projected form, by second variation, without the spins' canting", "program": "dft", "known_error": "On insulators with first-row d³ or high-spin d⁵ ions in our tests, it missed the measured anisotropy by up to 0.35 meV per magnetic atom. On eight of those in the DFT code, second variation missed by up to 0.13 meV, which was half of that crystal's measured value, and gave the wrong sign for one with a tiny anisotropy. r²SCAN has no unique form for spins that can tilt. On 60 random magnets with small cells, in the DFT code but with older PAW data and coarser k-meshes, the spin–orbit part in its multicollinear form, which we trust less, differed from the projected form's by a median of 21%, and had the other sign for 6."}, "notes": ["These values belong to the calculated collinear order, which may well not be the real one, and another order would have others.", "The anisotropy is for 0 K, and includes the dipolar energy. We haven't tested the orbital moments against measurements.", "An element's sites are numbered as they come in the structure.", "The remaining notes are on the crystal's structure and ground state.", "In our tests on five chlorides and bromides, the gap in r²SCAN with a U was up to 1.5 eV too narrow. We have tested no fluoride, whose gap may be several eV too narrow.", "r²SCAN+U can choose the wrong magnetic order, or give one to a crystal that really has none."], "caution": "Some of these results are doubtful; see the notes after them.", "structure": {"cell": {"a": 8.626, "b": 6.29, "c": 7.381, "beta": 115.37}, "sites": [["Mn", "4e", 0, 0.4634, 0.25], ["Cr", "4a", 0, 0, 0], ["F", "4e", 0, 0.0904, 0.25], ["F", "8f", 0.0196, 0.2989, 0.9674], ["F", "8f", 0.2406, 0.0343, 0.628]], "relaxed_in": "r²SCAN+U (U = 1.7 eV on Mn and 1 eV on Cr)", "starting_structure": "a measured one from the Crystallography Open Database"}, "values": {"anisotropy_constant_MJ_per_m3": 0.016, "anisotropy_energy_meV_per_magnetic_atom": 0.0044, "easy_axis": "[−0.08 0 1]", "hard_axis": "[1 0 0.59]", "direction_is_clear_of_the_known_error": false, "spin_magnetisation_T": 1.03, "orbital_moments_μB": {"spins along [−0.08 0 1]": {"Cr": -0.024}, "spins along b": {"Cr": -0.026}}}, "ground_state": {"method": "r²SCAN+U", "program": "dft", "energy_above_hull_meV_per_atom": 15, "magnetic_order": "ferromagnetic", "kind_of_order_is_decided_in_this_method": false}, "notes_on_the_results": {"notes": ["Spin–orbit coupling is added to the collinear state by second variation. In r²SCAN the spin moments within atomic spheres are Mn 4.16, Cr 2.42, F1 0.03, F2 0.05, F3 0.05 μB. This calculation leaves out the U, so its moments and gap differ from the ground state's. The magnetic atoms are taken to be those of Mn and Cr. Without spin–orbit coupling, and on a rough k-mesh, the gap is about 1.8 eV.", "The easiest direction comes out as [−0.08 0 1]. Spins along b cost 0.0044 meV per magnetic atom more, and along [1 0 0.59], the hardest, 0.0227. The barrier between the first two is K = 0.0156 MJ/m³. K is less than semilocal functionals usually miss by in an insulator, so which direction is easier isn't settled.", "In meV per magnetic atom, the energy along b less that along [−0.08 0 1] is made of +0.0049 from spin–orbit coupling in second variation and −0.0005 from the dipolar fields between the atoms (without a sample's shape). Half the change in each element's spin–orbit energy is Mn −0.0013, Cr +0.0062, F −0.0001. That splits what two elements cause together equally between them, and would add up to the first part if second order were exact.", "Orbital moments are means over a site's atoms, projected on orthogonalised (Löwdin) atomic orbitals, in second variation, and positive where parallel to the atom's spin.", "The anisotropy field 2|K|/M would be 0.0380 T and the hardness 0.14, but no field, magnetic hardness or energy product is given as a value, since K's sign isn't settled.", "The dipolar part is summed over the spin density of the run without spin–orbit coupling. It leaves out each atom's field on itself, taking an atom to be all the points that lie nearest to it. With touching spheres as the atoms, it would be +0.0009 meV per magnetic atom, in place of −0.0005.", "In its projected form, r²SCAN sees the spin density only along the direction that is being tested, so a tilt of the spins away from that direction has no exchange field. Symmetry lets the spins cant when they lie along some of these directions. The projected form leaves out the energy of that canting, which can exceed the whole anisotropy, and reverse its sign. Second variation in the multicollinear form, which includes canting but can also give an ion a false anisotropy, above all one of spin ½, doesn't hold here, since the spins respond too strongly in it.", "The finest k-mesh has 504 points, with a smearing of 0.05 eV. The directions are compared by their free energies at that smearing. The PAW data and the cutoff, of 627 eV, are the defaults of the DFT code.", "The remaining notes are on the crystal's structure and ground state.", "The magnetic order is undecided, since the lowest states are too close to rank with confidence.", "The gap depends on the order: in r²SCAN+U and on the same k-points, another state, with opposed spins and no net moment, has a gap that is 0.48 eV wider."]}, "run_times": {"this_property": ["r²SCAN single point (14 atoms, 63 k-points, spin-polarised): 34 s on 4 vCPUs (Intel Xeon).", "NumPy and SciPy, dipolar sum over the spin density: 18 s on 4 vCPUs (Intel Xeon).", "r²SCAN single point with force-theorem magnetic anisotropy, continued from the converged state, 2 runs (14 atoms, 63 k-points, 504-point k-mesh for the non-self-consistent bands, spin-polarised): 5.0 to 6.1 min each on 4 vCPUs (Intel Xeon).", "Together these used 48 vCPU-minutes."]}}